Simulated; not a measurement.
{"fragment": "Cl", "formula": "Cl", "covered_by": "Cl*, 10 in the cell, or 8.9 a nm²", "face": "Mo(110)", "about": "Part of a network of reactions for the thermal atomic layer deposition of Mo on itself. The slab was cut from the crystal at rev-vdW-DF2's lattice (a = 3.149 Å), and is 6.7 Å thick, with its lowest 50% of atoms held. In rev-vdW-DF2's tests of this slab with Cl, CO and an adatom, a finer k-mesh than the energies' moved an energy of adsorption by up to 0.03 eV (1.5%), a wider cell (where the site was the same) by 0.02 eV (0.8%), and more held layers by 0.02 eV (0.9%), where the percentages are of those energies' mean size. ", "method": "Plane-wave PAW DFT in our DFT code. rev-vdW-DF2 made the structures and vibrations, from starts that learned potentials proposed, and r²SCAN+rVV10, optB88-vdW and RPBE are single points on those structures. optB88-vdW is close kin to rev-vdW-DF2, so their agreement shows little. RPBE has no dispersion, so it binds large fragments too weakly, to the slab and to each other. A star marks what is adsorbed. Energies are electronic, with no zero-point energy unless they say so. PET-MAD ran with D3 dispersion. The slab is Mo64, with its lowest 32 atoms held, in a cell of 1.12 nm² by 22.5 Å, with a dipole correction. Its k-mesh is 2×2 shifted for structures and 3×3 for energies, which are extrapolated from a Gaussian smearing of 0.2 eV. Each energy had a search for lower electronic states. rev-vdW-DF2's also tested for a magnet, and the other methods have spin only where it found one. In a bond or a structure the slab's atoms are marked (s) and the layer's (l), and z is from the slab's highest atom under the layer alone. Atoms count as bonded within 1.22 times the sum of their covalent radii plus 0.1 Å, and hollows of different stacking aren't told apart. Wavenumbers are with the slab held still, so by the reduced mass the stretch of a bond to one of its atoms is too low, by up to about half where that atom is much the lighter. The layer is held still too, so the stretch of a heavy atom's bond to one of its light atoms can be several times too low. The layer's copies are spectators, and whatever the equation names is added to them. Every structure has that same count, which stay whole on the slab but are arranged anew, and its energy is taken against the layer alone, as its own search arranged it, which needn't be the lowest way. What is added can squeeze the spectators into the rest of a small cell, which can cost more than on a wide face at this coverage. Only a metal atom that is added, bare or in a complex, may bond to spectators, and not if one of its ligands is their like. Any other bond to one counts as another species, and so as another step. Whether such a layer would form, or last at a process's temperature, isn't tested here.", "the_layer_alone_in_rev-vdW-DF2": {"copies_by_their_bonds": {"Cl to 3 Mo": 10}}, "known_errors": ["Against 9 binding energies of H, O and small molecules on Ru, Rh and Ir, derived from measurements, the mean absolute error was 0.33 eV (29% of the mean size) in rev-vdW-DF2, 0.49 (43%) in r²SCAN+rVV10, 0.33 (29%) in optB88-vdW and 0.29 (25%) in RPBE. In rev-vdW-DF2, all of them were too strong. RPBE's error is mostly that of NH₃ and two alkanes, which it binds too weakly or not at all. In rev-vdW-DF2, 7 differences between them of over 0.2 eV (0.61 on average) were 25% off, and 100% had the right sign. So rev-vdW-DF2 missed our pass mark (0.2 eV and 25%, with differences under 50% off and 85% right in sign). Trends between faces are barely tested. No measured case had a halogen, a precursor or a large ligand, or was on Mo or a compound.", "That check is of clean faces. Among spectators only two values were checked, water's binding among O on Ru and CO's barrier to burning among O on Rh (with 0.44 of a layer, against the measured 0.5), and the mean absolute error was 0.18 eV (20% of the mean size) in rev-vdW-DF2, 0.33 (37%) in r²SCAN+rVV10, 0.18 (21%) in optB88-vdW and 0.27 (30%) in RPBE. These are too few for a pass.", "A lower arrangement may exist. A fragment that is no step's reactant has seldom had such a start.", "Of 161 random states and tops on covered faces, a search twice as long from another seed found one lower by over 0.1 eV for 29 (18%), by 1.12 eV at most, and only a higher one for 25. It found one for 1 of the 2 that had none.", "In 14 random cases with no spin in the narrower cells, VASP's r²SCAN+rVV10 gave the saddles' heights over their two ends within 0.008 eV of this program's on average (1.0% of their mean size), and 0.04 eV at worst."], "search": "The learned potential PET-MAD relaxed 56 starts, and then 32 changes to the lowest. Another learned potential relaxed the lowest again. DFT relaxed 5 of the proposed structures.", "reaction": "Cl(g) → Cl*", "its_energy_eV": {"covered": {"rev-vdW-DF2": -2.91, "r²SCAN+rVV10": -3.1, "optB88-vdW": -2.79, "RPBE": -1.9, "range": "1.20 eV, 45% of their mean size (0.31 eV without RPBE)", "signs": "agree"}, "clean": {"rev-vdW-DF2": -4.42, "r²SCAN+rVV10": -4.57, "optB88-vdW": -4.37, "RPBE": -3.83}}, "rise_from_the_clean_face_eV": {"rev-vdW-DF2": 1.51, "r²SCAN+rVV10": 1.47, "optB88-vdW": 1.59, "RPBE": 1.94, "range": "0.47 eV, 29% of their mean size (0.12 eV without RPBE)", "signs": "agree"}, "in_rev-vdW-DF2": {"bonded": "Cl to 3 Mo", "bonded_on_the_clean_face": "Cl to 3 Mo", "bonds_to_the_slab_Å": {"Cl1–Mo(s)": [2.5, 2.57, 2.61]}, "bader_charge_e": -0.55, "work_function_eV": {"the_layer_alone": 4.63, "with_it": 4.56}, "wavenumbers_cm-1": "141 206 241", "to_the_nearest_spectators_Å": ["Cl1–Cl(l) 3.01", "Cl1–Cl(l) 3.10", "Cl1–Cl(l) 3.28"], "structure_Å": "Cl1 0.00 0.00 1.71; Mo(s) -1.12 -0.80 -0.38; Mo(s) 0.47 1.53 -0.35; Mo(s) 1.55 -0.97 -0.09; Cl(l) 3.01 -0.05 1.74; Cl(l) -2.13 -2.24 1.42; Cl(l) 1.46 2.93 1.49"}, "run_times": ["a search for a fragment's layers with the learned potential PET-MAD (80 atoms): 1,005 s on 16 vCPUs (AMD EPYC).", "anneals by molecular dynamics, and relaxations with a learned potential, and not DFT (74 atoms): 76 s on one shared H100.", "relaxations with a learned potential, and not DFT, 2 runs (74 to 75 atoms): 2 s each on one shared H100.", "rev-vdW-DF2 relaxation of a slab in our DFT code, 10 runs (74 to 75 atoms): 46 to 150 s each on 16 vCPUs (AMD EPYC).", "rev-vdW-DF2 single point on a slab in our DFT code, with a search for lower electronic states, 3 runs (74 to 75 atoms): 24 to 281 s each on 16 vCPUs (AMD EPYC).", "a search for a fragment's poses with the learned potential PET-MAD (65 atoms): 40 s on 16 vCPUs (AMD EPYC).", "a search for a fragment's poses among spectators with the learned potential PET-MAD (75 atoms): 147 s on 16 vCPUs (AMD EPYC).", "r²SCAN+rVV10 single point on a slab in our DFT code, with a search for lower electronic states, 2 runs (74 to 75 atoms): 142 to 174 s each on 16 vCPUs (AMD EPYC).", "optB88-vdW single point on a slab in our DFT code, with a search for lower electronic states, 2 runs (74 to 75 atoms): 40 to 54 s each on 16 vCPUs (AMD EPYC).", "RPBE single point on a slab in our DFT code, with a search for lower electronic states, 2 runs (74 to 75 atoms): 28 to 29 s each on 16 vCPUs (AMD EPYC).", "rev-vdW-DF2 force constants of an adsorbate by finite differences in our DFT code (75 atoms): 75 s on 16 vCPUs (AMD EPYC)."]}